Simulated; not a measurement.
{"formula": "DyAl2Si2", "space_group": "P-3m1", "property": "plasma frequency and Fermi velocity", "method": {"name": "r²SCAN", "program": "Our DFT code and BoltzTraP2 26.3.1", "known_error": "In our tests on 28 metals, its plasma frequencies missed the measured ones by 13% in the median and were mostly too high, most of all in the magnets Fe and FeSn, at 1.7 and 2.6 times the measured."}, "notes": ["BoltzTraP2 interpolated the bands from 244 irreducible k-points. The sums over the Fermi surface are at 300 K, without spin–orbit coupling. The plasma frequency is Drude's, unscreened. All electrons are taken to have one mean free path λ, which isn't calculated. Correlations that make electrons heavier are left out.", "The remaining notes are on the crystal's structure and ground state.", "Dy is calculated as trivalent, with its 4f electrons held in the core, so their moment and levels are left out. Its PAW file is pslibrary's, regenerated with an added f projector that was set by agreement with VASP."], "values": {"plasma_frequency_eV": 4.83, "rms_fermi_velocity_1e5_m_per_s": 7.79, "resistivity_times_mean_free_path_1e-16_ohm_m2": 17.5, "lowest_plasma_frequency_eV": 1.71, "highest_plasma_frequency_eV": 5.8, "resistivity_times_mean_free_path_along_best_axis_1e-16_ohm_m2": 12.4, "resistivity_times_mean_free_path_along_worst_axis_1e-16_ohm_m2": 103}, "structure": {"cell": {"a": 4.173, "c": 6.592}, "sites": [["Dy", "1a", 0, 0, 0], ["Al", "2d", "1/3", "2/3", 0.3571], ["Si", "2d", "1/3", "2/3", 0.7396]], "relaxed_in": "r²SCAN", "starting_structure": "a measured one from the Crystallography Open Database"}, "ground_state": {"method": "r²SCAN", "program": "our DFT code", "energy_above_hull_meV_per_atom": 0, "magnetic_order_without_4f_moments": "none"}, "notes_on_the_results": {"notes": ["The plasma frequency is 5.80 eV in the ab plane and 1.71 along c, with a root mean square of 4.83. On their own k-mesh, these sums have 0.29 states per eV and atom at the Fermi level.", "The resistivity times λ is 12.4 × 10⁻¹⁶ Ω m² in the ab plane and 103 along c, with a harmonic mean of 17.5."]}, "run_times": {"this_property": ["Our DFT code, r²SCAN single point with band energies, 3 runs (5 atoms, 450 k-points): from 9 s (bands at 94 k-points) to 16 s (bands at 320 k-points) on 4 vCPUs (AMD EPYC), summing to 37 s.", "BoltzTraP2, band interpolation and Boltzmann transport, 2 runs (5 atoms): 10 s (3 bands, 94 irreducible k-points) and 13 s (4 bands, 244 irreducible k-points) on 4 vCPUs (AMD EPYC).", "Together these used 4.0 vCPU-minutes."]}}